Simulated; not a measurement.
{"formula": "NiPt(CN)6", "space_group": "Fm-3m", "property": "band gap and magnetic moments under pressure", "method": {"name": "r²SCAN, from cells of slightly less and more volume with the shape and atoms relaxed, at 0 K", "program": "dft", "known_error": "In our tests of r²SCAN on nine mostly stiff crystals without moments, the gap's dE/d ln V was on average 1.0 eV from the measured one and its dE/dP 7 meV per GPa, though a soft crystal's error per GPa can be many times that, and those tests say nothing of a magnet's slopes."}, "notes": ["The slopes leave out spin–orbit coupling, which can change them.", "The remaining notes are on the crystal's structure and ground state.", "r²SCAN can choose the wrong magnetic order, or give one to a crystal that really has none."], "caution": "Some of these results are doubtful; see the notes after them.", "values": {"gap_slope_with_pressure_meV_per_GPa": null, "gap_slope_with_log_volume_eV": null, "least_direct_gap_slope_with_log_volume_eV": null, "log_moment_slope_with_log_volume": -0.31, "hydrostatic_bulk_modulus_GPa": 62.7}, "structure": {"cell": {"a": 10.404}, "sites": [["Ni", "4a", 0, 0, 0], ["Pt", "4b", 0.5, 0.5, 0.5], ["C", "24e", 0.3068, 0, 0], ["N", "24e", 0.1963, 0, 0]], "relaxed_in": "r²SCAN", "starting_structure": "a calculated one from the Materials Cloud three-dimensional crystals database, as copied in the data set Massive Atomic Diversity"}, "ground_state": {"method": "r²SCAN", "program": "dft", "energy_above_hull_meV_per_atom": 349, "band_gap_eV": 3.76, "band_gap_with_spin_orbit_eV": 3.71, "magnetic_order": "antiferromagnetic"}, "notes_on_the_results": {"notes": ["With 2% less and more volume (steps of 0.02 in ln V), and the shape and atoms relaxed, in the same magnetic order, the pressure changes by +1.32 and −1.18 GPa, which is a bulk modulus of 62.7 GPa.", "The r²SCAN gap changes by −46 meV when squeezed and by +25 meV when stretched. Those make no single slope. The squeezed side alone gives a dE/d ln V of 2.32 eV and the stretched side 1.26, and neither counts as a result.", "The least direct gap changes by −49 meV when squeezed and by +34 meV when stretched. Those make no single slope. The squeezed side alone gives a dE/d ln V of 2.44 eV and the stretched side 1.68, and neither counts as a result.", "The integral of the spin density's size, which is 0.16 μB per atom, changes by +0.63% when squeezed and by −0.62% when stretched, so d ln m/d ln V is −0.31.", "The remaining notes are on the crystal's structure and ground state.", "The spins lie 7.4 Å or more apart and hardly couple, so they would be paramagnetic at all but the lowest temperatures.", "Without a U, the gap in r²SCAN of a compound with moments on an open d shell can be several times too narrow."]}, "run_times": {"this_property": ["r²SCAN relaxation in a fixed cell, 5 runs (28 atoms, 64 k-points, spin-polarised): from 15 s (3 steps) to 29 s (4 steps) on 16 vCPUs (AMD EPYC), summing to 1.8 min.", "r²SCAN single point with band energies, 3 runs (28 atoms, 64 k-points, bands at 9 k-points, spin-polarised): 10 to 14 s each on 16 vCPUs (AMD EPYC), summing to 38 s.", "Together these used 39 vCPU-minutes."]}}